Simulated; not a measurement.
{"formula": "BaAg2Ga5", "space_group": "Immm", "property": "electric field gradients and quadrupole couplings", "method": {"name": "r²SCAN", "program": "dft", "known_error": "In our tests on 74 crystals, 83 quadrupole couplings of various elements lay typically 10% from the measured ones, and within 25% four times in five, though small ones can be far off."}, "notes": ["The gradients are for atoms at rest. Vzz is the tensor's principal value of largest size. A coupling is the size of eQVzz/h, for the isotope's tabulated quadrupole moment Q (Stone, IAEA, INDC(NDS)-0833, 2021). A site's number counts its element's sites in the structure's order."], "caution": "Some of these results are doubtful; see the notes after them.", "values": {"sites": {"Ba": {"Vzz_1e21_V_per_m2": -3.21, "asymmetry": 0.23, "isotope": "137Ba", "quadrupole_coupling_size_MHz": 18.3, "highest_NQR_line_MHz": 9.24}, "Ag": {"Vzz_1e21_V_per_m2": 3.34, "asymmetry": 0.12}, "Ga1": {"Vzz_1e21_V_per_m2": 4.63, "asymmetry": 0.86, "Vzz_axis": "along a", "isotope": "69Ga", "quadrupole_coupling_size_MHz": 19.1, "highest_NQR_line_MHz": 10.7}, "Ga2": {"Vzz_1e21_V_per_m2": -6.35, "asymmetry": 0.26, "Vzz_axis": "along b (towards a neighbouring Ga)", "isotope": "69Ga", "quadrupole_coupling_size_MHz": 26.3, "highest_NQR_line_MHz": 13.3}}}, "structure": {"cell": {"a": 4.401, "b": 7.311, "c": 10.484}, "sites": [["Ba", "2a", 0, 0, 0], ["Ag", "4j", 0.5, 0, 0.255], ["Ga", "2d", 0.5, 0, 0.5], ["Ga", "8l", 0, 0.1827, 0.3651]], "relaxed_in": "r²SCAN", "starting_structure": "a guess, made by putting other elements into a known structure and scaling its cell"}, "ground_state": {"method": "r²SCAN", "program": "dft", "energy_above_hull_meV_per_atom": 99, "magnetic_order": "none"}, "notes_on_the_results": {"notes": ["By Löwdin's projections, Ga1's p orbital along the axis of Vzz holds 0.59 electrons, and the two across it 0.74 each on average; Ga2's p orbital along the axis of Vzz holds 0.80 electrons, and the two across it 0.66 each on average. These counts move charge from anions to cations, so they compare only between sites with like neighbours, and to about 0.03 electron. In our tests an imbalance of under 0.2 electron followed the gradient poorly.", "At Ba and Ag, a coarser mesh of k-points may change the gradient by up to a quarter, or by 0.04 × 10²¹ V/m² where it is small.", "Where the asymmetry is near 1, Vzz's sign and axis say little."]}, "run_times": {"this_property": ["r²SCAN single point with electric field gradients, 2 runs (8 atoms): 21 s (1,080 k-points) and 42 s (2,304 k-points) on 16 vCPUs (Intel Xeon).", "r²SCAN single point (8 atoms, 540 k-points): 41 s on 4 vCPUs (Intel Xeon).", "Together these used 20 vCPU-minutes."]}}